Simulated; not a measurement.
{"formula": "C6H5FN2O4", "space_group": "Pc", "property": "orbital make-up of the electronic states", "method": {"name": "r²SCAN+rVV10, with Löwdin's projections of the states", "program": "our DFT code", "known_error": "In our tests on 61 crystals, our DFT code and VASP agreed within 0.05 eV on a centre and 1 point on a share nine times in ten, but another choice of orbitals often changes a share by 10 to 60% of itself, and typically moves a centre by 0.1 eV, or by 0.3 for an early metal's d and 0.7 for a metal's p."}, "notes": ["Our DFT code projects the states on free atoms' orbitals, made orthogonal by Löwdin's method, and our own script averages over energy, so counts and shares are approximate.", "A shell's centre is the mean energy of the middle 80% of its filled states, over all its element's atoms, and its marks are the means around their 10% and 90% points. Its count includes its share of the bonds, so a formally empty shell has one too.", "Energies are from the valence-band top, and states are counted down to −12 eV. A shell may have gaps between its marks, so its centre is a mean and needn't be a level. Weight in a distant band can pull a mark far out, and the centre too.", "The shares of the highest filled and the lowest empty state are means over any states that are degenerate with them. Those within 0.3 eV can differ, since a flatter band nearby can outweigh that state.", "The rest of the states lies in shells that aren't named, such as most elements' outer s, or in no orbital, as between the atoms.", "The remaining notes are on the crystal's structure and ground state.", "In a crystal of molecules, the gap in r²SCAN+rVV10 was typically 35 to 45% narrower than by G₀W₀ in our tests."], "caution": "Some of these results are doubtful; see the notes after them.", "structure": {"cell": {"a": 6.574, "b": 5.096, "c": 11.563, "beta": 85.55}, "sites": [["C", "2a", 0, -0.0325, 0], ["C", "2a", 0.0588, 0.2309, 0.5889], ["C", "2a", 0.1339, 0.2333, 0.3196], ["C", "2a", 0.2969, 0.1504, 0.8867], ["C", "2a", 0.4364, 0.0475, 0.2055], ["C", "2a", 0.4365, 0.1496, 0.7951], ["H", "2a", -0.0083, 0.164, 0.0372], ["H", "2a", 0.2678, 0.378, 0.1693], ["H", "2a", 0.2963, 0.3007, 0.9526], ["H", "2a", 0.8474, 0.0818, 0.4759], ["H", "2a", 0.9758, 0.3635, 0.7408], ["O", "2a", 0.1947, 0.3918, 0.5673], ["O", "2a", 0.5503, 0.0635, 0.1175], ["O", "2a", 0.9492, 0.2113, 0.6874], ["O", "2a", 0.9994, 0.4036, 0.3305], ["N", "2a", 0.1447, 0.0341, 0.3987], ["N", "2a", 0.2793, 0.2299, 0.2291], ["F", "2a", 0.5764, 0.3394, 0.7842]], "relaxed_in": "r²SCAN+rVV10", "starting_structure": "a measured one from the Crystallography Open Database"}, "values": {"filled_shells": {"C 2p": {"electrons_per_atom": 2.1, "centre_eV": -6.09, "lower_mark_eV": -9.7, "upper_mark_eV": -1.9}, "H 1s": {"electrons_per_atom": 0.5, "centre_eV": -6.56, "lower_mark_eV": -9.8, "upper_mark_eV": -3.9}, "O 2p": {"electrons_per_atom": 4.6, "centre_eV": -3.75, "lower_mark_eV": -7.9, "upper_mark_eV": -1.0}, "N 2p": {"electrons_per_atom": 3.3, "centre_eV": -5.76, "lower_mark_eV": -10.4, "upper_mark_eV": -1.1}, "F 2p": {"electrons_per_atom": 5.2, "centre_eV": -5.7, "lower_mark_eV": -9.0, "upper_mark_eV": -3.1}}, "shares_within_0.3_eV_of_the_valence_band_top_percent": {"C 2p": 43, "O 2p": 24, "N 2p": 20, "F 2p": 10, "H 1s": 1, "the rest": 2}, "shares_within_0.3_eV_of_the_conduction_band_bottom_percent": {"C 2p": 65, "O 2p": 14, "N 2p": 13, "F 2p": 1, "H 1s": 1, "the rest": 6}, "shares_of_the_highest_filled_state_percent": {"C 2p": 44, "O 2p": 25, "N 2p": 18, "F 2p": 11, "H 1s": 1, "the rest": 2}, "shares_of_the_lowest_empty_state_percent": {"C 2p": 66, "N 2p": 14, "O 2p": 13, "F 2p": 1, "the rest": 6}}, "ground_state": {"method": "r²SCAN+rVV10", "program": "our DFT code", "energy_above_hull_meV_per_atom": 210, "magnetic_order": "none"}, "notes_on_the_results": {"notes": ["What a shell has below the lowest energy that is counted, as in the 2s bands of N, O and F, is left out, so its count can be short. That limit may run through a band here, so the marks and centres of N 2p may depend on it.", "The remaining notes are on the crystal's structure and ground state.", "The crystal's relaxation moved far from the starting structure."]}, "run_times": {"this_property": ["Our DFT code, r²SCAN+rVV10 single point with density of states (36 atoms, 60 k-points, 495-point k-mesh for the density of states): 82 s on 16 vCPUs (AMD EPYC)."]}}